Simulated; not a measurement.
{"formula": "HgCd2S3", "space_group": "Cmc2_1", "property": "point defect", "of": {"defect": "F on S's site", "site": ["S", "4a", 0, 0.1683, 0.6216]}, "method": {"name": "HSE06 supercell at one k-point, with the atoms held where r²SCAN+rVV10 left them after a search in PBEsol, and corrected for its size", "program": "VASP 6.6.1, with our DFT code for the band gap and the permittivities, and pydefect 0.10.1 for the correction"}, "notes": ["Charges from +1 to −1 were calculated, in a supercell of 48 atoms whose images lie 9.9 Å apart. There, at one mean-value k-point, away from Γ, VASP relaxed 13 defect structures with PBEsol, and then, with r²SCAN+rVV10, the best at each charge that the defect held. A relaxation stops, often at its first step in the second functional, once it is predicted to gain under 4 meV more in the first or 8 meV in the second, and that gain is counted. One that runs out of steps may have up to 50 meV left. The size correction (after Kumagai and Oba) uses a static permittivity of 11.0 to 12.2 by axis. Of two sites it is on the one that is lowest at a charge of +1, by 0.03 eV in PBEsol. Its other charges were started only there, and on another site its levels may differ.", "Only the nearest neighbours are listed, so longer bonds may be left out.", "A shallow level's depth isn't the hybrid's own, since the model takes its mass and permittivity from the study in r²SCAN.", "The remaining notes are on the crystal's structure and ground state.", "Without spin–orbit coupling, a narrow gap in r²SCAN+rVV10 of a compound of Sb, Te, Hg or Tl can be too wide as well as too narrow."], "values": {"host_band_gap_eV": 1.61, "stable_charges": [1, 0], "transition_levels": [{"charges": "+1/0", "above_valence_band_eV": 1.6, "below_conduction_band_eV": 0.01, "kind": "shallow donor"}]}, "structure": {"cell": {"a": 12.447, "b": 7.189, "c": 6.767}, "sites": [["Hg", "4a", 0, 0.1678, 0], ["Cd", "8b", 0.1669, 0.3331, 0.4997], ["S", "4a", 0, 0.1683, 0.6216], ["S", "8b", 0.1679, 0.3351, 0.125]], "relaxed_in": "r²SCAN+rVV10", "starting_structure": "a calculated one from the Alexandria database"}, "ground_state": {"method": "r²SCAN+rVV10", "program": "our DFT code", "energy_above_hull_meV_per_atom": 17, "magnetic_order": "none"}, "notes_on_the_results": {"notes": ["VASP then ran HSE06 on three of the defect's structures and on the perfect cell, with the atoms held. Those are the states that were stable in r²SCAN or might become so, and the hybrid hasn't tested any other charge. The valence-band top is the perfect cell's highest level, moved by r²SCAN's step from its k-point to the true top, and the gap of 1.6 eV is HSE06's by our DFT code. These values leave out spin–orbit coupling, which narrows the ground state's gap by 0.02 eV.", "As the Fermi level rises through the gap, the defect's charge goes from +1 to 0. (+1/0) is shallow: no deeper state of its electron was found, and a hydrogen-like model with a calculated band mass of 0.13 free-electron masses binds it by roughly 0.014 eV. No negative state was found to be stable in the gap (though the crossing (+1/−1) lies only 0.05 eV inside the conduction band).", "Counting from the valence-band top, the study from r²SCAN+rVV10's energies, in the same gap, has (+1/−1) at 1.39 eV.", "At a charge of +1, it has 2 Cd at 2.21 Å, where S had 2 Cd at 2.53 Å and 2 Hg at 2.56 Å (of which 2 Hg are now 3.30 to 3.32 Å away), and lies 0.5 Å off the site."], "on_the_method": {"known_error": "Twenty donors' levels were 0.13 eV from measured ones on average, but the eight deeper than 0.1 eV were 0.3 off and the worst 1.2."}}, "run_times": {"this_property": ["Our DFT code, r²SCAN single point, 2 runs (12 atoms): 9 s (36 k-points) and 24 s (128 k-points) on 4 vCPUs (AMD EPYC).", "Our DFT code, r²SCAN single point with band energies, 2 runs (12 atoms, 36 k-points): 11 s (bands at 4 k-points) and 29 s (bands at 55 k-points) on 4 vCPUs (AMD EPYC).", "Our DFT code, HSE06 single point (12 atoms, 64 k-points): 2.5 min on 16 vCPUs (Intel Xeon).", "Our DFT code, r²SCAN single point with band energies (12 atoms, 64 k-points, bands at 4 k-points): 25 s on 4 vCPUs (Intel Xeon).", "Our DFT code, r²SCAN DFPT Γ-point phonons, permittivity and Born charges with their ground state (12 atoms, 96 k-points, 336-point k-mesh for the density and further k-points of its own for the field's response): 4.8 min on 16 vCPUs (Intel Xeon).", "pydefect, finite-size charge corrections, 14 runs: 2 to 3 s each on 4 vCPUs, summing to 29 s.", "Its runs, timed or not, include those on the perfect crystal, and the semilocal search for the defect's structures."]}}